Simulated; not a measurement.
{"material": "amorphous Al₂Zr₂O₇ on Si", "family": "amorphous insulators on silicon, germanium and other cubic channels", "design": {"channel": "Si", "host": "Al", "guest": "Zr", "share": 0.5, "nitrogen": 0}, "what": "one periodic stack of amorphous Al₂Zr₂O₇ and Si(001), with two interfaces", "formula": "Al22Zr22O93Si88", "method": "A stack is periodic, with two abrupt interfaces on Si(001), and has no native oxide, interlayer, hydrogen or fixed charge. The insulator has just enough extra anions to take the electrons of the faces' cut bonds. The insulator was melted and quenched between the faces by the learned potential PET-MAD, with every mass set to 25 u, under restraints that keep the channel whole, its back bonds free of anions, the anions apart and the film unpolarised. Then r²SCAN relaxed it for up to about eight steps at one k-point, with the channel's inner planes held, and lined up the two sides by the potentials at their atoms. The insulator's edges are medians over 6 cells of the glass alone, which PET-MAD quenched and r²SCAN relaxed. They are from PBE0 with 1/ε∞ of exact exchange, in one snapshot of PET-MAD's zero-point and 300 K vibrations. The channel's edges are HSE06's at r²SCAN's lattice, with the valence edge raised as spin–orbit coupling raises r²SCAN's. The code is our DFT code, but for the channel's lattice and spin–orbit shift and the glass's ε∞, which are VASP's.", "check_against_measurements": {"summary": "This method failed its check, against internal photoemission from one group on 12 channels and photoemission from seven groups on silicon. Between channels, a change in the insulator's conduction edge over the channel's valence edge was 0.68 eV off (root mean square), where 0.5 was allowed and predicting no change gives 0.70. A change of insulator was 0.69 eV off for electrons, against 0.64, and 0.87 for holes, against 0.92. Without silica, both were about twice as far off as predicting no change. Against internal photoemission, the conduction edges of insulators other than silica lay 0.5 eV too low on silicon, on average, and 0.5 eV too high on germanium. Barriers for holes were 0.7 eV too high on average, and Al₂O₃'s and HfO₂'s on silicon 0.9 to 2.3 eV too high. Nine of the alloy channels weren't compared, SiGe among them. The channel's gap, which the barrier for electrons subtracts, is unchecked, as are the density, the permittivity and the bonds.", "properties": {}}, "caveats": ["The potential feels no long-range field, and it sets where the ions near the interface end up, and so the interface's dipole. Melting eight pairs again in r²SCAN moved their mean barriers by up to 0.7 eV, and the standard errors leave that out.", "A stack has a gap if r²SCAN gives it over 0.3 eV at its one k-point. The others are averaged in, and the mean is unsound if they are the majority.", "By our own rule, a cell is partly crystallised if its cations' strongest Bragg peak is over half a perfect crystal's. Glassy ones have 0.15 to 0.4 of it, and some lie between.", "The hybrid's gaps of these glasses can miss those of real films by about 2 eV either way. Silica's is 9.9 eV against a measured 8.9 (Afanas'ev and Stesmans, 2000)."], "against_photoemission": "This very pair wasn't compared. In the check's Al₂O₃ on Si, the insulator's conduction edge over the channel's valence edge is 1.37 eV below the median of 4 series of measurements (whose values span 0.6 eV), and the barrier for holes is 1.87 eV above the median of 6 series of measurements (whose values span 1.0 eV). In the check's Al₂Hf₂O₇ on Si, the insulator's conduction edge over the channel's valence edge is 0.76 eV below one group's measured value, and the barrier for holes is 1.77 eV above one group's measured value. In the check's AlLaO₃ on Si, the insulator's conduction edge over the channel's valence edge is within 0.1 eV of one group's measured value, and the barrier for holes is 0.36 eV above what follows from that group's gap of the insulator. In the check's ZrO₂ on Si, the insulator's conduction edge over the channel's valence edge is 0.57 eV below the median of 3 series of measurements (whose values span 1.0 eV), and the barrier for holes is 0.30 eV above the median of 3 series of measurements (whose values span 0.6 eV). This design may miss by another amount.", "this_stack": {"electron_barrier_ev": 1.415, "hole_barrier_ev": 3.803, "r2scan_gap_at_one_k_point_ev": 1.238}, "mean_of_all_stacks": {"electron_barrier_ev": 1.27, "hole_barrier_ev": 3.947, "percent_with_a_gap": 100.0}, "partly_crystallised": false, "strongest_bragg_peak_of_the_cations": 0.18, "mean_atom_of_the_channel_faces": {"bonds_to_insulator_anions": 1.938, "bonds_to_insulator_cations": 0.0, "bonds_along_the_face": 0.125, "share_with_under_four_bonds": 0.0}, "largest_force_left_ev_angstrom": 0.088, "quench_ps": 13.8, "structure_from_learned_potential": {"lattice_angstrom": [[10.88, 0.0, 0.0], [0.0, 10.88, 0.0], [0.0, 0.0, 31.176]], "sites_fractional": [["Si", 0.9587, 0.988, 0.4394], ["Si", 0.2634, 0.2581, 0.4357], ["Si", 0.026, 0.5301, 0.4402], ["Si", 0.2296, 0.7399, 0.4338], ["Si", 0.5132, 0.025, 0.437], ["Si", 0.7214, 0.2316, 0.4294], ["Si", 0.4678, 0.4707, 0.4394], ["Si", 0.7753, 0.7605, 0.4343], ["Si", 0.1201, 0.3745, 0.396], ["Si", 0.3728, 0.1237, 0.3911], ["Si", 0.1142, 0.8829, 0.3953], ["Si", 0.3697, 0.6205, 0.3943], ["Si", 0.6144, 0.3799, 0.3919], ["Si", 0.8634, 0.1198, 0.3892], ["Si", 0.6191, 0.8695, 0.3966], ["Si", 0.8833, 0.6243, 0.3914], ["Si", 0.9972, 0.2495, 0.3504], ["Si", 0.2456, 0.9978, 0.3499], ["Si", 0.0022, 0.7535, 0.3484], ["Si", 0.2462, 0.4962, 0.3498], ["Si", 0.4982, 0.2496, 0.3479], ["Si", 0.7413, 0.9909, 0.3483], ["Si", 0.4968, 0.7464, 0.3511], ["Si", 0.7498, 0.4999, 0.35], ["Si", 0.125, 0.125, 0.3054], ["Si", 0.375, 0.375, 0.3054], ["Si", 0.125, 0.625, 0.3054], ["Si", 0.375, 0.875, 0.3054], ["Si", 0.625, 0.125, 0.3054], ["Si", 0.875, 0.375, 0.3054], ["Si", 0.625, 0.625, 0.3054], ["Si", 0.875, 0.875, 0.3054], ["Si", 0.0, 0.0, 0.2617], ["Si", 0.25, 0.25, 0.2617], ["Si", 0.0, 0.5, 0.2617], ["Si", 0.25, 0.75, 0.2617], ["Si", 0.5, 0.0, 0.2617], ["Si", 0.75, 0.25, 0.2617], ["Si", 0.5, 0.5, 0.2617], ["Si", 0.75, 0.75, 0.2617], ["Si", 0.125, 0.375, 0.2181], ["Si", 0.375, 0.125, 0.2181], ["Si", 0.125, 0.875, 0.2181], ["Si", 0.375, 0.625, 0.2181], ["Si", 0.625, 0.375, 0.2181], ["Si", 0.875, 0.125, 0.2181], ["Si", 0.625, 0.875, 0.2181], ["Si", 0.875, 0.625, 0.2181], ["Si", 0.0, 0.25, 0.1745], ["Si", 0.25, 0.0, 0.1745], ["Si", 0.0, 0.75, 0.1745], ["Si", 0.25, 0.5, 0.1745], ["Si", 0.5, 0.25, 0.1745], ["Si", 0.75, 0.0, 0.1745], ["Si", 0.5, 0.75, 0.1745], ["Si", 0.75, 0.5, 0.1745], ["Si", 0.125, 0.125, 0.1309], ["Si", 0.375, 0.375, 0.1309], ["Si", 0.125, 0.625, 0.1309], ["Si", 0.375, 0.875, 0.1309], ["Si", 0.625, 0.125, 0.1309], ["Si", 0.875, 0.375, 0.1309], ["Si", 0.625, 0.625, 0.1309], ["Si", 0.875, 0.875, 0.1309], ["Si", 0.9909, 0.0108, 0.09], ["Si", 0.2489, 0.2534, 0.0878], ["Si", 0.0015, 0.5036, 0.0852], ["Si", 0.2474, 0.7535, 0.0872], ["Si", 0.5009, 0.9999, 0.0843], ["Si", 0.7472, 0.2523, 0.0847], ["Si", 0.5002, 0.5021, 0.0883], ["Si", 0.751, 0.7451, 0.0848], ["Si", 0.1318, 0.3818, 0.0424], ["Si", 0.3698, 0.1303, 0.0428], ["Si", 0.1164, 0.8885, 0.0493], ["Si", 0.3797, 0.6299, 0.0455], ["Si", 0.6158, 0.3778, 0.042], ["Si", 0.8757, 0.129, 0.0408], ["Si", 0.6284, 0.8703, 0.04], ["Si", 0.8911, 0.635, 0.037], ["Si", 0.0287, 0.2366, 0.9998], ["Si", 0.2214, 0.0225, 0.0039], ["Si", 0.9671, 0.816, 0.0022], ["Si", 0.271, 0.5015, 0.9995], ["Si", 0.4629, 0.2816, 0.9997], ["Si", 0.7889, 0.9634, 0.0009], ["Si", 0.5194, 0.7216, 0.997], ["Si", 0.7017, 0.4937, 0.9859], ["O", 0.4507, 0.7539, 0.951], ["Al", 0.433, 0.7814, 0.6547], ["O", 0.2904, 0.4616, 0.6491], ["O", 0.9545, 0.6966, 0.5438], ["O", 0.6393, 0.8861, 0.6693], ["O", 0.91, 0.4658, 0.5792], ["Al", 0.3416, 0.8862, 0.5176], ["Zr", 0.76, 0.4283, 0.6145], ["O", 0.5751, 0.4791, 0.7898], ["O", 0.6174, 0.6163, 0.9807], ["O", 0.0391, 0.3731, 0.7729], ["O", 0.9769, 0.2499, 0.5347], ["O", 0.8001, 0.2231, 0.6109], ["O", 0.5233, 0.506, 0.4856], ["Zr", 0.1627, 0.5257, 0.7901], ["O", 0.5621, 0.6037, 0.8746], ["Al", 0.8602, 0.1742, 0.5055], ["Zr", 0.9402, 0.6965, 0.839], ["O", 0.9461, 0.0463, 0.903], ["O", 0.6795, 0.9475, 0.7674], ["O", 0.2288, 0.2432, 0.7038], ["Al", 0.9204, 0.1611, 0.8649], ["Zr", 0.73, 0.7742, 0.6257], ["O", 0.6001, 0.8551, 0.8797], ["O", 0.759, 0.6867, 0.8159], ["O", 0.769, 0.5955, 0.6372], ["O", 0.0087, 0.3094, 0.8667], ["O", 0.3455, 0.7561, 0.8803], ["O", 0.3504, 0.5405, 0.8015], ["O", 0.6158, 0.1335, 0.4481], ["O", 0.2965, 0.7016, 0.6331], ["O", 0.9879, 0.617, 0.7789], ["O", 0.2796, 0.8247, 0.791], ["O", 0.4222, 0.3299, 0.7358], ["Al", 0.0846, 0.2801, 0.8177], ["O", 0.7927, 0.7562, 0.7339], ["Al", 0.3465, 0.336, 0.6803], ["O", 0.6891, 0.7132, 0.5612], ["O", 0.0745, 0.8099, 0.6158], ["O", 0.1252, 0.1266, 0.9847], ["Zr", 0.8079, 0.6054, 0.5298], ["O", 0.1321, 0.634, 0.452], ["Al", 0.5224, 0.4386, 0.5362], ["O", 0.4977, 0.3436, 0.8657], ["Zr", 0.6187, 0.1011, 0.8016], ["O", 0.8126, 0.0529, 0.8309], ["O", 0.163, 0.5714, 0.5748], ["O", 0.4373, 0.5506, 0.5682], ["Al", 0.7476, 0.085, 0.5867], ["O", 0.866, 0.8727, 0.4498], ["O", 0.7361, 0.9936, 0.9528], ["O", 0.0796, 0.0388, 0.5886], ["O", 0.2029, 0.0689, 0.7548], ["O", 0.1918, 0.3076, 0.5585], ["Zr", 0.2288, 0.933, 0.6068], ["O", 0.9247, 0.0622, 0.663], ["O", 0.4183, 0.0395, 0.7191], ["Al", 0.8866, 0.6258, 0.7351], ["Al", 0.2271, 0.7816, 0.8416], ["Al", 0.0023, 0.8983, 0.907], ["O", 0.7491, 0.6703, 0.4748], ["O", 0.8082, 0.4797, 0.7404], ["Al", 0.8201, 0.2035, 0.6674], ["O", 0.3669, 0.3914, 0.9832], ["O", 0.8697, 0.8214, 0.8873], ["Zr", 0.0804, 0.1183, 0.7047], ["Zr", 0.7385, 0.9595, 0.8903], ["O", 0.544, 0.7121, 0.624], ["Al", 0.6156, 0.6058, 0.824], ["Al", 0.693, 0.7887, 0.7767], ["Zr", 0.1421, 0.1477, 0.5362], ["O", 0.8205, 0.9432, 0.5946], ["O", 0.2728, 0.9327, 0.9663], ["Al", 0.948, 0.0036, 0.7991], ["O", 0.7239, 0.3477, 0.6739], ["Zr", 0.8988, 0.4007, 0.9109], ["O", 0.1435, 0.8518, 0.885], ["Al", 0.9633, 0.9401, 0.6242], ["Zr", 0.4211, 0.3607, 0.8096], ["Zr", 0.7976, 0.9451, 0.7052], ["Zr", 0.5179, 0.1101, 0.5383], ["Al", 0.3072, 0.5556, 0.6035], ["O", 0.2101, 0.8277, 0.5495], ["O", 0.4887, 0.2816, 0.5377], ["O", 0.1702, 0.996, 0.67], ["O", 0.7256, 0.1164, 0.5319], ["Zr", 0.0541, 0.4238, 0.545], ["O", 0.0411, 0.8137, 0.9551], ["O", 0.5365, 0.5321, 0.706], ["O", 0.84, 0.5428, 0.9976], ["O", 0.4602, 0.0006, 0.486], ["Zr", 0.6377, 0.394, 0.7306], ["O", 0.8804, 0.8327, 0.662], ["Al", 0.342, 0.1682, 0.7444], ["O", 0.6096, 0.1075, 0.8679], ["O", 0.9398, 0.0237, 0.7434], ["O", 0.9201, 0.5577, 0.883], ["O", 0.316, 0.0387, 0.5511], ["O", 0.2269, 0.5999, 0.9624], ["O", 0.363, 0.3649, 0.4497], ["O", 0.2428, 0.5651, 0.7313], ["O", 0.9495, 0.2706, 0.6963], ["O", 0.4504, 0.2315, 0.6562], ["O", 0.9711, 0.0622, 0.4856], ["O", 0.7158, 0.4171, 0.9408], ["Zr", 0.4343, 0.6165, 0.7483], ["O", 0.9778, 0.4896, 0.4888], ["O", 0.5285, 0.2234, 0.9578], ["Al", 0.5254, 0.697, 0.5681], ["O", 0.67, 0.2451, 0.7716], ["Zr", 0.5218, 0.067, 0.6636], ["O", 0.1383, 0.7862, 0.711], ["O", 0.6999, 0.1068, 0.6884], ["O", 0.4603, 0.8206, 0.5453], ["O", 0.2306, 0.3477, 0.816], ["O", 0.8006, 0.2805, 0.4697], ["O", 0.98, 0.3162, 0.9596], ["Zr", 0.271, 0.9017, 0.7345], ["Al", 0.0967, 0.7243, 0.5671], ["Al", 0.9505, 0.4039, 0.7267], ["O", 0.6726, 0.4622, 0.5581], ["O", 0.4334, 0.168, 0.7952], ["O", 0.1385, 0.6437, 0.8389], ["O", 0.4004, 0.7694, 0.7098], ["O", 0.0287, 0.1311, 0.8194], ["O", 0.9971, 0.5465, 0.6983], ["O", 0.9926, 0.8585, 0.8135], ["O", 0.3972, 0.933, 0.6382], ["Al", 0.5025, 0.7366, 0.8952], ["O", 0.2089, 0.1859, 0.4769], ["O", 0.2993, 0.819, 0.4692], ["Zr", 0.1583, 0.639, 0.6806], ["Zr", 0.2464, 0.7735, 0.9372], ["Zr", 0.6128, 0.2657, 0.9039], ["O", 0.5856, 0.0692, 0.5972], ["O", 0.5504, 0.7186, 0.7853], ["O", 0.7952, 0.2568, 0.8856]]}, "structure_after_r2scan": {"lattice_angstrom": [[10.88, 0.0, 0.0], [0.0, 10.88, 0.0], [0.0, 0.0, 31.176]], "sites_fractional": [["Si", 0.9634, 0.9832, 0.4378], ["Si", 0.2671, 0.2596, 0.4354], ["Si", 0.0293, 0.5282, 0.44], ["Si", 0.2298, 0.7386, 0.4337], ["Si", 0.5143, 0.0222, 0.4368], ["Si", 0.7216, 0.2281, 0.4313], ["Si", 0.4703, 0.4704, 0.439], ["Si", 0.7793, 0.7593, 0.4343], ["Si", 0.1214, 0.3728, 0.3961], ["Si", 0.3751, 0.1233, 0.3915], ["Si", 0.1164, 0.8809, 0.3945], ["Si", 0.3716, 0.6209, 0.3949], ["Si", 0.6164, 0.3773, 0.393], ["Si", 0.8629, 0.1177, 0.39], ["Si", 0.6215, 0.8679, 0.3972], ["Si", 0.8848, 0.6221, 0.3916], ["Si", 0.9965, 0.2488, 0.3505], ["Si", 0.2468, 0.998, 0.3496], ["Si", 0.002, 0.7525, 0.3481], ["Si", 0.2473, 0.4966, 0.35], ["Si", 0.4995, 0.2493, 0.348], ["Si", 0.7415, 0.9904, 0.3483], ["Si", 0.4973, 0.7464, 0.3509], ["Si", 0.7501, 0.4989, 0.35], ["Si", 0.125, 0.125, 0.3054], ["Si", 0.375, 0.375, 0.3054], ["Si", 0.125, 0.625, 0.3054], ["Si", 0.375, 0.875, 0.3054], ["Si", 0.625, 0.125, 0.3054], ["Si", 0.875, 0.375, 0.3054], ["Si", 0.625, 0.625, 0.3054], ["Si", 0.875, 0.875, 0.3054], ["Si", 0.0, 0.0, 0.2617], ["Si", 0.25, 0.25, 0.2617], ["Si", 0.0, 0.5, 0.2617], ["Si", 0.25, 0.75, 0.2617], ["Si", 0.5, 0.0, 0.2617], ["Si", 0.75, 0.25, 0.2617], ["Si", 0.5, 0.5, 0.2617], ["Si", 0.75, 0.75, 0.2617], ["Si", 0.125, 0.375, 0.2181], ["Si", 0.375, 0.125, 0.2181], ["Si", 0.125, 0.875, 0.2181], ["Si", 0.375, 0.625, 0.2181], ["Si", 0.625, 0.375, 0.2181], ["Si", 0.875, 0.125, 0.2181], ["Si", 0.625, 0.875, 0.2181], ["Si", 0.875, 0.625, 0.2181], ["Si", 0.0, 0.25, 0.1745], ["Si", 0.25, 0.0, 0.1745], ["Si", 0.0, 0.75, 0.1745], ["Si", 0.25, 0.5, 0.1745], ["Si", 0.5, 0.25, 0.1745], ["Si", 0.75, 0.0, 0.1745], ["Si", 0.5, 0.75, 0.1745], ["Si", 0.75, 0.5, 0.1745], ["Si", 0.125, 0.125, 0.1309], ["Si", 0.375, 0.375, 0.1309], ["Si", 0.125, 0.625, 0.1309], ["Si", 0.375, 0.875, 0.1309], ["Si", 0.625, 0.125, 0.1309], ["Si", 0.875, 0.375, 0.1309], ["Si", 0.625, 0.625, 0.1309], ["Si", 0.875, 0.875, 0.1309], ["Si", 0.9927, 0.0091, 0.0898], ["Si", 0.2509, 0.2514, 0.0876], ["Si", 0.0027, 0.5021, 0.0855], ["Si", 0.249, 0.7522, 0.0875], ["Si", 0.5025, 0.9983, 0.0844], ["Si", 0.7489, 0.2502, 0.0848], ["Si", 0.5017, 0.5007, 0.0885], ["Si", 0.7523, 0.7431, 0.0849], ["Si", 0.1329, 0.3804, 0.0427], ["Si", 0.3726, 0.1274, 0.0425], ["Si", 0.1191, 0.886, 0.0496], ["Si", 0.3808, 0.6287, 0.0458], ["Si", 0.6174, 0.3748, 0.0426], ["Si", 0.8771, 0.1271, 0.0404], ["Si", 0.6299, 0.8687, 0.0399], ["Si", 0.8933, 0.6333, 0.0376], ["Si", 0.0324, 0.2336, 0.0004], ["Si", 0.2239, 0.0194, 0.0041], ["Si", 0.9696, 0.8133, 0.003], ["Si", 0.2737, 0.4988, 0.0003], ["Si", 0.465, 0.2801, 0.0003], ["Si", 0.7928, 0.9598, 0.0012], ["Si", 0.5229, 0.7174, 0.9977], ["Si", 0.7052, 0.4897, 0.9869], ["O", 0.4551, 0.75, 0.9513], ["Al", 0.4426, 0.7726, 0.6539], ["O", 0.3008, 0.4496, 0.6485], ["O", 0.9619, 0.6891, 0.5451], ["O", 0.6479, 0.877, 0.6686], ["O", 0.9196, 0.4559, 0.579], ["Al", 0.3487, 0.8777, 0.518], ["Zr", 0.7688, 0.4193, 0.6135], ["O", 0.582, 0.4701, 0.7896], ["O", 0.6209, 0.6124, 0.9812], ["O", 0.0474, 0.366, 0.7715], ["O", 0.9865, 0.2419, 0.5348], ["O", 0.8092, 0.2133, 0.6103], ["O", 0.53, 0.5038, 0.4852], ["Zr", 0.1691, 0.5198, 0.7886], ["O", 0.5657, 0.5976, 0.8744], ["Al", 0.875, 0.1687, 0.5038], ["Zr", 0.947, 0.69, 0.839], ["O", 0.9518, 0.0413, 0.9023], ["O", 0.687, 0.9397, 0.7679], ["O", 0.2383, 0.2324, 0.7024], ["Al", 0.9255, 0.1573, 0.8645], ["Zr", 0.7395, 0.7629, 0.6253], ["O", 0.6072, 0.8485, 0.8798], ["O", 0.7648, 0.6765, 0.8158], ["O", 0.7786, 0.585, 0.6377], ["O", 0.0109, 0.3061, 0.865], ["O", 0.3513, 0.751, 0.8805], ["O", 0.3573, 0.5328, 0.7999], ["O", 0.6148, 0.1317, 0.4541], ["O", 0.3071, 0.6892, 0.6338], ["O", 0.9931, 0.6089, 0.7788], ["O", 0.2881, 0.8187, 0.7909], ["O", 0.4302, 0.3205, 0.7348], ["Al", 0.0908, 0.2743, 0.817], ["O", 0.7983, 0.7482, 0.734], ["Al", 0.3559, 0.3256, 0.6793], ["O", 0.7, 0.7035, 0.5615], ["O", 0.0839, 0.7965, 0.6173], ["O", 0.1285, 0.1241, 0.9849], ["Zr", 0.8187, 0.5971, 0.5283], ["O", 0.1333, 0.6328, 0.4527], ["Al", 0.5317, 0.4315, 0.5348], ["O", 0.5052, 0.337, 0.8647], ["Zr", 0.6246, 0.0936, 0.8018], ["O", 0.8186, 0.0503, 0.8304], ["O", 0.1701, 0.559, 0.5762], ["O", 0.4464, 0.5406, 0.568], ["Al", 0.7602, 0.0739, 0.5863], ["O", 0.8699, 0.8706, 0.4508], ["O", 0.7419, 0.9894, 0.9525], ["O", 0.0839, 0.0251, 0.5886], ["O", 0.2122, 0.0607, 0.7542], ["O", 0.1998, 0.2967, 0.5598], ["Zr", 0.2365, 0.9235, 0.6056], ["O", 0.9323, 0.0524, 0.6627], ["O", 0.4284, 0.0321, 0.7177], ["Al", 0.892, 0.6175, 0.7352], ["Al", 0.235, 0.7749, 0.8416], ["Al", 0.0076, 0.8933, 0.907], ["O", 0.7544, 0.6696, 0.4754], ["O", 0.8159, 0.4701, 0.7402], ["Al", 0.8284, 0.1949, 0.6668], ["O", 0.3697, 0.3898, 0.9834], ["O", 0.8756, 0.8161, 0.8869], ["Zr", 0.0883, 0.1096, 0.7038], ["Zr", 0.7448, 0.9543, 0.8903], ["O", 0.5532, 0.7034, 0.6231], ["Al", 0.6199, 0.5976, 0.8238], ["Al", 0.6996, 0.7808, 0.7772], ["Zr", 0.1533, 0.1375, 0.5355], ["O", 0.8297, 0.9312, 0.5947], ["O", 0.2753, 0.9303, 0.9659], ["Al", 0.9531, 0.9987, 0.7987], ["O", 0.7328, 0.3386, 0.6735], ["Zr", 0.9044, 0.3968, 0.9111], ["O", 0.1468, 0.8422, 0.8845], ["Al", 0.973, 0.9293, 0.6242], ["Zr", 0.4274, 0.3525, 0.809], ["Zr", 0.805, 0.936, 0.7048], ["Zr", 0.549, 0.1054, 0.5315], ["Al", 0.3165, 0.5443, 0.6035], ["O", 0.2223, 0.8094, 0.5516], ["O", 0.5047, 0.2731, 0.5354], ["O", 0.1777, 0.9876, 0.6693], ["O", 0.7451, 0.1045, 0.5309], ["Zr", 0.0636, 0.4127, 0.5447], ["O", 0.044, 0.8116, 0.9556], ["O", 0.544, 0.5236, 0.7059], ["O", 0.8433, 0.5393, 0.9986], ["O", 0.4615, 0.9928, 0.4859], ["Zr", 0.646, 0.3855, 0.73], ["O", 0.8892, 0.8223, 0.6624], ["Al", 0.3514, 0.1598, 0.7431], ["O", 0.6157, 0.1025, 0.8678], ["O", 0.9466, 0.0177, 0.743], ["O", 0.9295, 0.5546, 0.8838], ["O", 0.3114, 0.0238, 0.5508], ["O", 0.2283, 0.5961, 0.9628], ["O", 0.364, 0.3673, 0.451], ["O", 0.2482, 0.5616, 0.7298], ["O", 0.9583, 0.2625, 0.6951], ["O", 0.4614, 0.2223, 0.6552], ["O", 0.9841, 0.0575, 0.4839], ["O", 0.7212, 0.4123, 0.9416], ["Zr", 0.4411, 0.6097, 0.7472], ["O", 0.9826, 0.4847, 0.489], ["O", 0.53, 0.2217, 0.9578], ["Al", 0.5358, 0.6873, 0.567], ["O", 0.6752, 0.237, 0.7709], ["Zr", 0.5315, 0.0576, 0.6611], ["O", 0.1475, 0.7808, 0.711], ["O", 0.7082, 0.0977, 0.6875], ["O", 0.4702, 0.8099, 0.5438], ["O", 0.2371, 0.3415, 0.8155], ["O", 0.804, 0.2763, 0.4711], ["O", 0.9861, 0.3116, 0.9591], ["Zr", 0.2814, 0.895, 0.7341], ["Al", 0.1048, 0.7113, 0.5682], ["Al", 0.9584, 0.3964, 0.7254], ["O", 0.6814, 0.4551, 0.5573], ["O", 0.4393, 0.16, 0.7947], ["O", 0.1465, 0.6379, 0.8373], ["O", 0.4115, 0.7638, 0.7092], ["O", 0.0353, 0.1251, 0.8191], ["O", 0.0032, 0.5405, 0.6979], ["O", 0.9935, 0.8523, 0.8126], ["O", 0.4061, 0.9236, 0.6372], ["Al", 0.5077, 0.7309, 0.8955], ["O", 0.2143, 0.187, 0.4771], ["O", 0.2949, 0.8182, 0.4701], ["Zr", 0.1617, 0.6366, 0.6789], ["Zr", 0.2509, 0.7692, 0.9379], ["Zr", 0.6178, 0.2607, 0.9045], ["O", 0.5968, 0.0619, 0.5939], ["O", 0.5565, 0.7106, 0.7852], ["O", 0.8004, 0.2518, 0.8864]]}, "definitions": "The barrier for holes is the channel's valence edge less the insulator's, and that for electrons is the insulator's conduction edge less the channel's. By our own rule, the glass's valence edge passes over one filled level for every 20 anions, which in oxides usually puts it 0.2 to 0.7 eV under the highest, and with nitrogen can put it further. Its conduction edge passes over up to as many empty levels that are spread over fewer than ten atoms.", "run_times": ["r²SCAN and HSE06 on the channel's crystal in our DFT code (8 atoms): 26 s on 16 vCPUs (Intel Xeon).", "melt, quench and vibrations of the glass with PET-MAD, 6 runs (110 atoms): 1,083 to 4,447 s each on 4 vCPUs (AMD EPYC, Intel Xeon).", "r²SCAN relaxation of the glass in our DFT code, 6 runs (110 atoms): 102 to 348 s each on 16 vCPUs (AMD EPYC, Intel Xeon).", "levels of the glass in our DFT code, once with HSE06 and twice with dielectric-dependent PBE0, 6 runs (110 atoms): 188 to 1,112 s each on 16 vCPUs (AMD EPYC, Intel Xeon).", "melt and quench of the insulator on the channel with PET-MAD, 10 runs (225 atoms): 626 to 2,172 s each on 16 vCPUs (AMD EPYC, Intel Xeon).", "r²SCAN relaxation of the stack in our DFT code, 10 runs (225 atoms): 92 to 371 s each on 16 vCPUs (AMD EPYC, Intel Xeon)."]}